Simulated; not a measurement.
{"formula": "CdZnTeSe", "space_group": "I2_12_12_1", "property": "Seebeck coefficient against doping and temperature", "of": {"carriers": "holes"}, "method": {"name": "Boltzmann equation at a constant relaxation time, on HSE06's bands with spin–orbit coupling, as our own script fitted them to its levels and r²SCAN's", "program": "The DFT code and BoltzTraP2 26.3.1", "known_error": "In our tests on 16 doped crystals with gaps under 1 eV in r²SCAN, it missed 66 measured coefficients by 20 μV/K in the median, and nine in ten by under 70."}, "notes": ["BoltzTraP2 interpolated the bands from 150 k-points that symmetry leaves distinct, and misses further points near the edges by about 1 meV.", "Each mass is that of one parabolic band with as many holes and the same conductivity or Seebeck coefficient.", "The values without an axis are for grains of all orientations side by side.", "While one sign of carrier conducts, the coefficient depends on how the relaxation time changes with energy, and not on its length. The second set of values has scattering in proportion to the density of states, which in doped crystals missed measurements by more, nearly always falling short, and sometimes had the wrong sign.", "Doping only moves the Fermi level in the static crystal's bands, which is crude at 10²¹ per cm³. Phonon drag and polarons are left out, and whether the crystal can be so doped or so heated isn't calculated.", "The remaining notes are on the crystal's structure and ground state.", "Without spin–orbit coupling, a narrow gap in r²SCAN+rVV10 of a compound of Sb, Te, Hg or Tl can be too wide as well as too narrow.", "With spin–orbit coupling a gap in r²SCAN+rVV10 is usually too narrow, so it needn't be nearer the real one than the gap without."], "caution": "Some of these results are doubtful; see the notes after them.", "values": {"net_doping_per_cm3": [1e+18, 1e+19, 1e+20, 1e+21], "seebeck_coefficient_microvolt_per_K": {"300 K": [416, 238, 112, 35], "600 K": [557, 363, 190, 72], "900 K": [631, 434, 248, 105]}, "seebeck_coefficient_with_scattering_by_density_of_states_microvolt_per_K": {"300 K": [300, 129, 56, 9], "600 K": [442, 252, 109, 22], "900 K": [523, 329, 157, 37]}, "seebeck_coefficient_by_axis_microvolt_per_K": {"a": {"300 K": [410, 234, 112, 37], "600 K": [555, 362, 190, 75], "900 K": [632, 435, 249, 110]}, "b": {"300 K": [401, 225, 110, 37], "600 K": [550, 357, 189, 76], "900 K": [630, 434, 249, 111]}, "c": {"300 K": [448, 263, 116, 32], "600 K": [569, 373, 192, 64], "900 K": [631, 434, 244, 92]}}, "conductivity_over_relaxation_time_1e18_per_ohm_m_s": {"300 K": [0.054, 0.5, 4.3, 35], "600 K": [0.044, 0.44, 4.1, 34], "900 K": [0.04, 0.4, 3.9, 33]}, "conductivity_over_relaxation_time_by_axis_1e18_per_ohm_m_s": {"a": {"300 K": [0.058, 0.53, 4.4, 36], "600 K": [0.046, 0.46, 4.3, 36], "900 K": [0.042, 0.42, 4.0, 35]}, "b": {"300 K": [0.064, 0.57, 4.5, 37], "600 K": [0.048, 0.47, 4.3, 36], "900 K": [0.043, 0.42, 4.1, 35]}, "c": {"300 K": [0.04, 0.4, 4.1, 32], "600 K": [0.039, 0.39, 3.9, 31], "900 K": [0.037, 0.37, 3.6, 29]}}, "undoped_seebeck_coefficient_microvolt_per_K": {"900 K": -527}, "undoped_seebeck_coefficient_with_scattering_by_density_of_states_microvolt_per_K": {"900 K": -798}, "undoped_seebeck_coefficient_by_axis_microvolt_per_K": {"a": {"900 K": -510}, "b": {"900 K": -510}, "c": {"900 K": -562}}, "undoped_conductivity_over_relaxation_time_1e18_per_ohm_m_s": {"900 K": 0.00057}, "undoped_conductivity_over_relaxation_time_by_axis_1e18_per_ohm_m_s": {"a": {"900 K": 0.00056}, "b": {"900 K": 0.00057}, "c": {"900 K": 0.00058}}, "undoped_carriers_of_each_sign_per_cm3": {"900 K": 2500000000000000.0}, "fermi_level_below_the_valence_band_top_eV": {"300 K": [-0.05, 0.01, 0.11, 0.37], "600 K": [-0.18, -0.06, 0.08, 0.35], "900 K": [-0.34, -0.16, 0.03, 0.33]}, "conductivity_mass_in_electron_masses": {"300 K": [0.52, 0.56, 0.65, 0.8], "600 K": [0.63, 0.64, 0.68, 0.82], "900 K": [0.7, 0.7, 0.72, 0.86]}, "seebeck_mass_in_electron_masses": {"300 K": [0.55, 0.62, 0.89, 1.2], "600 K": [0.82, 0.84, 0.95, 1.2], "900 K": [0.97, 0.98, 1.0, 1.3]}, "highest_power_factor_over_relaxation_time_1e10_W_per_m_K2_s": {"300 K": 5.6, "600 K": 18, "900 K": 36}, "doping_at_that_power_factor_per_cm3": {"300 K": 1e+20, "600 K": 4e+20, "900 K": 1e+21}, "seebeck_coefficient_at_that_power_factor_microvolt_per_K": {"300 K": 96, "600 K": 105, "900 K": 105}, "with_a_coefficient_of_at_least_100_microvolt_per_K": {"highest_power_factor_over_relaxation_time_1e10_W_per_m_K2_s": {"300 K": 5.6}, "doping_at_that_power_factor_per_cm3": {"300 K": 1e+20}, "seebeck_coefficient_at_that_power_factor_microvolt_per_K": {"300 K": 102}}, "gap_of_these_bands_eV": 1.41}, "structure": {"cell": {"a": 6.113, "b": 6.133, "c": 11.994}, "sites": [["Cd", "4c", 0, 0.25, 0.1165], ["Zn", "4c", 0, 0.25, 0.6147], ["Te", "4a", 0.2758, 0, 0.25], ["Se", "4b", 0.25, 0.527, 0]], "relaxed_in": "r²SCAN+rVV10", "starting_structure": "a calculated one from the Open Quantum Materials Database"}, "ground_state": {"method": "r²SCAN+rVV10", "program": "dft", "energy_above_hull_meV_per_atom": 44, "magnetic_order": "none"}, "notes_on_the_results": {"notes": ["The bands are r²SCAN's, corrected by a fit to HSE06's own levels at 36 k-points. Near the edges the fit misses a point that is left out of it by about 1 meV, on average.", "The bands have a gap of 1.41 eV, against a gap of 0.99 eV in r²SCAN with spin–orbit coupling.", "Within 0.3 eV of their top, the valence bands have maxima at Γ (one valley) and at Γ (one valley, 0.09 eV lower).", "The undoped values hang on the gap, and the coefficient above all on the assumption that electrons and holes have the same relaxation time. At 900 K they hold only for a perfect crystal, since a real one's defects can outnumber so few carriers. At 300 and 600 K the gap is too wide for the sums to give them.", "The highest power factor is sought among the dopings of 10¹⁷ to 10²¹ per cm³ that give the coefficient the carriers' own sign, and leave the Fermi level within 0.5 eV of the gap. At 900 K it is still rising at one of those limits. At 300 K its coefficient is under 100 μV/K in size, so the carriers' own conduction of heat would leave a poor thermoelectric."]}, "run_times": {"this_property": ["r²SCAN single point, 2 runs (8 atoms): 9 s (48 k-points) and 22 s (200 k-points) on 4 vCPUs (AMD EPYC).", "r²SCAN single point with band energies, 2 runs (8 atoms, 48 k-points): 11 s (bands at 4 k-points) and 27 s (bands at 76 k-points) on 4 vCPUs (AMD EPYC).", "r²SCAN+SOC single point with band energies, 4 runs (8 atoms, 48 k-points): from 8 s (bands at 25 k-points) to 38 s (bands at 40 k-points) on 16 vCPUs, summing to 1.8 min.", "r²SCAN+SOC single point with band energies (8 atoms, 48 k-points, bands at 6 k-points): 52 s on 4 vCPUs (Intel Xeon).", "Gaussian-process model of a hybrid's correction to the bands, 3 runs: 1 s each on 4 vCPUs (AMD EPYC), summing to 3 s.", "HSE06+SOC single point with band energies, 2 runs (8 atoms, 16 k-points, light settings): 82 s (bands at 18 k-points) and 3.2 min (bands at 12 k-points) on 16 vCPUs.", "BoltzTraP2, band interpolation and Boltzmann transport (8 atoms, 8 bands, 150 irreducible k-points): 10 s on 4 vCPUs (AMD EPYC).", "BoltzTraP2, band interpolation and search for valleys (8 atoms, 8 bands, 150 irreducible k-points): 10 s on 4 vCPUs (AMD EPYC).", "Together these used 1.9 vCPU-hours."]}}